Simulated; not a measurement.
{"formula": "MnTiO4", "space_group": "P2/c", "property": "orbital make-up of the electronic states", "method": {"name": "r²SCAN+U (U = 1.7 eV on Mn and 1.4 eV on Ti), with Löwdin's projections of the states", "program": "our DFT code", "known_error": "In our tests on eleven compounds of Cr to Ni, VASP's U, which acts on other orbitals than our DFT code's, gave the d states 1 to 9 points more of the valence edge, in one made the lowest empty state another band's, and moved the d states' centre up by up to 0.4 eV and the anion's p down by up to 0.6 in the five where those were compared, while another choice of orbitals often changes a share by 10 to 60% of itself."}, "notes": ["Our DFT code projects the states on free atoms' orbitals, made orthogonal by Löwdin's method, and our own script averages over energy, so counts and shares are approximate.", "A shell's centre is the mean energy of the middle 80% of its filled states, over all its element's atoms, and its marks are the means around their 10% and 90% points. Its count includes its share of the bonds, so a formally empty shell has one too.", "What a shell has below the lowest energy that is counted, as in the 2s bands of N, O and F, is left out, so its count can be short.", "Energies are from the valence-band top, and states are counted down to −12 eV. A shell may have gaps between its marks, so its centre is a mean and needn't be a level. Weight in a distant band can pull a mark far out, and the centre too.", "The U lowers the filled states of the shell that it acts on and raises the empty ones, so these figures depend on its size.", "The shares of the highest filled and the lowest empty state are means over any states that are degenerate with them. Those within 0.3 eV can differ, since a flatter band nearby can outweigh that state.", "The rest of the states lies in shells that aren't named, such as most elements' outer s, or in no orbital, as between the atoms. Most metals' empty p shells aren't projected on, so their neighbours' counts and shares take in part of that weight.", "The remaining notes are on the crystal's structure and ground state.", "In our tests on oxides, the gap in r²SCAN with a U missed measured ones by 0.5 eV on average, and was about as often too wide as too narrow.", "r²SCAN+U can choose the wrong magnetic order, or give one to a crystal that really has none."], "values": {"filled_shells": {"Mn 3d": {"electrons_per_atom": 4.7, "centre_eV": -4.07, "lower_mark_eV": -6.0, "upper_mark_eV": -1.4}, "Ti 3d": {"electrons_per_atom": 1.8, "centre_eV": -3.44, "lower_mark_eV": -5.4, "upper_mark_eV": -1.2}, "O 2p": {"electrons_per_atom": 4.9, "centre_eV": -2.83, "lower_mark_eV": -5.3, "upper_mark_eV": -0.6}}, "shares_within_0.3_eV_of_the_valence_band_top_percent": {"O 2p": 87, "Mn 3d": 9, "Ti 3d": 3, "the rest": 1}, "shares_within_0.3_eV_of_the_conduction_band_bottom_percent": {"Mn 3d": 46, "O 2p": 24, "Ti 3d": 23, "the rest": 7}, "shares_of_the_highest_filled_state_percent": {"O 2p": 86, "Mn 3d": 12, "Ti 3d": 1, "the rest": 1}, "shares_of_the_lowest_empty_state_percent": {"Mn 3d": 47, "Ti 3d": 24, "O 2p": 22, "the rest": 7}}, "structure": {"cell": {"a": 4.419, "b": 5.4, "c": 4.886, "beta": 91.41}, "sites": [["Mn", "2e", 0, 0.1435, 0.25], ["Ti", "2f", 0.5, 0.6567, 0.25], ["O", "4g", 0.2254, 0.1125, 0.9263], ["O", "4g", 0.2655, 0.3798, 0.4143]], "relaxed_in": "r²SCAN+U (U = 1.7 eV on Mn and 1.4 eV on Ti)", "starting_structure": "a calculated one from the Alexandria database"}, "ground_state": {"method": "r²SCAN+U", "program": "our DFT code", "energy_above_hull_meV_per_atom": 28, "magnetic_order": "antiferromagnetic"}, "notes_on_the_results": {"notes": ["The remaining notes are on the crystal's structure and ground state.", "Another structure of this formula, one from Alexandria in space group P2_1/c, lies 9 meV per atom below the crystal."]}, "run_times": {"this_property": ["Our DFT code, r²SCAN+U single point with density of states (24 atoms, 75 k-points, 840-point k-mesh for the density of states, spin-polarised): 57 s on 16 vCPUs (AMD EPYC)."]}}